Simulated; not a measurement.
{"formula": "TiCu5Zn6", "space_group": "Immm", "property": "orbital make-up of the electronic states", "method": {"name": "r²SCAN, with Löwdin's projections of the states", "program": "our DFT code", "known_error": "In our tests on 61 crystals, our DFT code and VASP agreed within 0.05 eV on a centre and 1 point on a share nine times in ten, but another choice of orbitals often changes a share by 10 to 60% of itself, and typically moves a centre by 0.1 eV, or by 0.3 for an early metal's d and 0.7 for a metal's p."}, "notes": ["Our DFT code projects the states on free atoms' orbitals, made orthogonal by Löwdin's method, and our own script averages over energy, so counts and shares are approximate.", "A shell's centre is the mean energy of the middle 80% of its filled states, over all its element's atoms, and its marks are the means around their 10% and 90% points. Its count includes its share of the bonds, so a formally empty shell has one too.", "In our tests against measurement (in arXiv:1505.05245 and arXiv:2007.11150), r²SCAN put the d states of Zn and Cd 1.6 to 3.2 eV too high.", "Energies are from the Fermi level, and states are counted down to −12 eV, or −17 for Ti 3d and Zn 3d. A shell may have gaps between its marks, so its centre is a mean and needn't be a level. Weight in a distant band can pull a mark far out, and the centre too.", "Densities of states are of both spins, and are converged to about 5%, except beside narrow peaks and in dips. Those at the Fermi level are averaged over about 0.1 eV, so beside a steep edge they take in its tail."], "caution": "Some of these results are doubtful; see the notes after them.", "values": {"filled_shells": {"Ti 3d": {"electrons_per_atom": 3.3, "centre_eV": -1.73, "lower_mark_eV": -5.3, "upper_mark_eV": -0.2}, "Cu 3d": {"electrons_per_atom": 9.8, "centre_eV": -3.53, "lower_mark_eV": -4.6, "upper_mark_eV": -2.7}, "Zn 3d": {"electrons_per_atom": 10.0, "centre_eV": -7.78, "lower_mark_eV": -8.2, "upper_mark_eV": -7.2}}, "states_at_the_fermi_level_per_eV_per_atom": 0.3, "mean_states_per_eV_per_atom_in_ranges_from_the_fermi_level": {"−1.5 to 0 eV": 0.34, "−0.3 to 0 eV": 0.3, "0 to 0.3 eV": 0.31, "0 to 1.5 eV": 0.4}, "shares_at_the_fermi_level_percent": {"Ti 3d": 40, "Cu 3d": 10, "Zn 3d": 1, "the rest": 48}, "states_at_the_fermi_level_per_eV_per_atom_of_its_element": {"Ti 3d": 1.42, "Cu 3d": 0.074, "Zn 3d": 0.008}}, "structure": {"cell": {"a": 3.953, "b": 7.047, "c": 11.195}, "sites": [["Ti", "2a", 0, 0, 0], ["Cu", "2d", 0.5, 0, 0.5], ["Cu", "4i", 0, 0, 0.3125], ["Cu", "4j", 0.5, 0, 0.158], ["Zn", "4h", 0, 0.2238, 0.5], ["Zn", "8l", 0, 0.271, 0.1679]], "relaxed_in": "r²SCAN", "starting_structure": "a calculated one from the Alexandria database"}, "ground_state": {"method": "r²SCAN", "program": "our DFT code", "energy_above_hull_meV_per_atom": 54, "magnetic_order": "antiferromagnetic"}, "notes_on_the_results": {"notes": ["Within 1.5 eV of the Fermi level the density of states, per eV and atom and averaged over about 0.1 eV, is highest (0.59) at +0.60 eV. Within 1.5 eV of the Fermi level it is lowest (0.29) at +1.20 eV.", "The rest of the states lies in shells that aren't named, such as most elements' outer s, or in no orbital, as between the atoms. At the Fermi level it is so large that the named shells are a poor description. Most metals' empty p shells aren't projected on, so their neighbours' counts and shares take in part of that weight.", "The remaining notes are on the crystal's structure and ground state.", "Only some starts reach its moments, and DFT often gives such a metal moments that the real one lacks, so this one's may not be real."]}, "run_times": {"this_property": ["Our DFT code, r²SCAN single point with density of states (24 atoms, 180 k-points, 1,020-point k-mesh for the density of states, spin-polarised): 98 s on 16 vCPUs (AMD EPYC)."]}}